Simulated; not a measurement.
{"formula": "K3AlP2", "space_group": "P-1", "property": "point defect", "of": {"defect": "interstitial Al"}, "method": {"name": "HSE06 supercell at one k-point, with the atoms held where r²SCAN+rVV10 left them after a search in PBEsol, and corrected for its size", "program": "VASP 6.6.1, with our DFT code for the band gap and the permittivities, and pydefect 0.10.1 for the correction"}, "notes": ["Charges from +3 to −3 were calculated, in a supercell of 96 atoms whose images lie 12.3 Å apart. There, at one mean-value k-point, away from Γ, VASP relaxed 20 defect structures with PBEsol, and then, with r²SCAN+rVV10, the best at each charge that the defect held. A relaxation stops, often at its first step in the second functional, once it is predicted to gain under 4 meV more in the first or 8 meV in the second, and that gain is counted. One that runs out of steps may have up to 50 meV left. The size correction (after Kumagai and Oba) uses a static permittivity of 8.7 to 13.0 by axis.", "Each charge's spin was chosen at a k-point that splits degenerate levels, and in PBEsol unless another came close there, so a higher one may be the true one. Only its likeliest places were calculated, so a lower one may have been missed. Only the nearest neighbours are listed, so longer bonds may be left out."], "caution": "Some of these results are doubtful; see the notes after them.", "structure": {"cell": {"a": 8.789, "b": 11.744, "c": 15.141, "alpha": 72.58, "beta": 73.25, "gamma": 71.86}, "sites": [["K", "2i", 0.0134, 0.3792, 0.0851], ["K", "2i", 0.0092, 0.425, 0.6597], ["K", "2i", 0.0367, 0.0813, 0.2432], ["K", "2i", 0.1552, 0.0842, 0.807], ["K", "2i", 0.1785, 0.9197, 0.4719], ["K", "2i", 0.2809, 0.2485, 0.8818], ["K", "2i", 0.31, 0.7624, 0.1821], ["K", "2i", 0.3222, 0.398, 0.194], ["K", "2i", 0.326, 0.6217, 0.482], ["K", "2i", 0.3371, 0.573, 0.7448], ["K", "2i", 0.4642, 0.9004, 0.6504], ["K", "2i", 0.4796, 0.1075, 0.0874], ["Al", "2i", 0.0927, 0.8574, 0.9912], ["Al", "2i", 0.1399, 0.2669, 0.4462], ["Al", "2i", 0.3434, 0.6114, 0.9904], ["Al", "2i", 0.3491, 0.2213, 0.5748], ["P", "2i", 0.0126, 0.7072, 0.6568], ["P", "2i", 0.0911, 0.6615, 0.1056], ["P", "2i", 0.1363, 0.1286, 0.5918], ["P", "2i", 0.1722, 0.0128, 0.0377], ["P", "2i", 0.2805, 0.7803, 0.8576], ["P", "2i", 0.3422, 0.3688, 0.4307], ["P", "2i", 0.406, 0.4092, 0.9604], ["P", "2i", 0.4954, 0.828, 0.318]], "relaxed_in": "r²SCAN+rVV10", "starting_structure": "a measured one from the Crystallography Open Database"}, "values": {"host_band_gap_eV": 1.41, "stable_charges": null, "transition_levels": [{"charges": "+2/+1", "above_valence_band_eV": 0.04, "below_conduction_band_eV": 1.37}, {"charges": "+1/-1", "above_valence_band_eV": null, "below_conduction_band_eV": null}]}, "ground_state": {"method": "r²SCAN+rVV10", "program": "our DFT code", "energy_above_hull_meV_per_atom": 0, "magnetic_order": "none"}, "notes_on_the_results": {"notes": ["VASP then ran HSE06 on five of the defect's structures and on the perfect cell, with the atoms held. Those are the states that were stable in r²SCAN or might become so, and the hybrid hasn't tested any other charge. The valence-band top is the perfect cell's highest level, moved by r²SCAN's step from its k-point to the true top, and the gap of 1.4 eV is HSE06's by our DFT code.", "As the Fermi level rises through the gap, the defect's charge seems to go from +2 to +1, then −1. (+2/+1) lies 0.04 eV above the valence-band top and 1.37 eV below the conduction-band bottom. (+1/−1) isn't settled: at a charge of 0, the search for a trapped electron found only one that has at most a quarter of its orbital on any one atom, and whose depth this method can't give. Such a carrier can still be a small polaron that one atom shares with its neighbours. By r²SCAN or r²SCAN+rVV10, with the self-interaction taken out, most that we examined had over two thirds of their orbital on seven atoms. Whatever that state's energy, the charges +1 and −1 cross 1.04 eV above the valence-band top and 0.36 eV below the conduction-band bottom, so the donor level is at least that deep. The charge of −1 may not be stable at all, since the state at a charge of 0 may lie lower.", "Counting from the valence-band top, the study from r²SCAN+rVV10's energies, in the same gap, has (+2/+1) at 0.06 eV; (+1/−1) unsettled at 1.06 eV. Not all of that study's levels are settled.", "At a charge of +2, with one unpaired electron and 45% of the atoms' spin on one Al and one P, it has 2 P at 2.25 to 2.33 Å, and one K atom has moved 1.3 Å away from it. At a charge of +1, it has 2 P at 2.36 to 2.45 Å, and one K atom has moved 1.8 Å away from it. At a charge of −1, it has 1 P at 2.35 Å and 1 Al at 2.50 Å.", "That near the valence-band top, and at so high a charge, (+2/+1) may not lie in the gap at all, given the error of the correction for the cell's size.", "In the study in r²SCAN, the last hole at a charge of +2 is bound hardly more deeply, if at all, than one that traps itself in the perfect crystal, which gains perhaps 0.18 eV with its self-interaction avoided. So it may belong or pass to the host, and that charge may not be stable.", "The remaining notes are on the crystal's structure and ground state.", "An estimate puts this formula's other structure higher. It rests on a stored DFT result in our DFT code's r²SCAN, shifted by a fit to the scale of our DFT code's r²SCAN+rVV10. Only the shift depends on a structure that a learned potential relaxed.", "At its size, the gap in r²SCAN+rVV10 is typically 20 to 40% too narrow, by our tests, and can be under half the real one."], "on_the_method": {"known_error": "This sort of defect wasn't checked systematically, but donors' levels deeper than 0.1 eV were 0.3 eV from measured ones on average, and anion vacancies' 0.5 eV."}}, "run_times": {"this_property": ["Our DFT code, r²SCAN single point, 2 runs (48 atoms): 13 s (8 k-points) and 27 s (32 k-points) on 16 vCPUs (AMD EPYC).", "Our DFT code, r²SCAN single point with band energies, 3 runs (48 atoms): from 16 s (8 k-points, bands at 7 k-points) to 35 s (8 k-points, bands at 40 k-points) on 16 vCPUs, summing to 72 s.", "Our DFT code, HSE06 single point (48 atoms, 4 k-points): 3.8 min on 32 vCPUs (Intel Xeon).", "Our DFT code, r²SCAN DFPT Γ-point phonons, permittivity and Born charges with their ground state (48 atoms, 18 k-points, further k-points of its own for the field's response): 13 min on 16 vCPUs (Intel Xeon).", "pydefect, finite-size charge corrections, 36 runs: 2 to 3 s each on 4 vCPUs, summing to 84 s.", "Its runs, timed or not, include those on the perfect crystal, and the semilocal search for the defect's structures."]}}